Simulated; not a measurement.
{"molecule": "SnF4(PMe3)", "what": "The cross section and rate for the ionisation of tetrafluoro(trimethylphosphine)tin by electrons, with its polarisability, in the gas", "formula": "C3H9F4PSn", "ligands": {"PMe3": "trimethylphosphine"}, "about": "Each species is calculated as one molecule in vacuum, in its lowest form found. Molecules are chosen to fill series, and some have never been made.", "series": ["The ions of MF4(PMe3), in the gas", "The ions of SnF4L (L neutral), in the gas"], "method": {"structure": "The lowest form found of the neutral, a singlet, from starts that the learned potential OrbMol-v2 proposed. It was relaxed in ωB97X-D3(BJ), in PySCF.", "cross_section": "The binary-encounter-Bethe (BEB) model of Kim and Rudd (Phys. Rev. A 50, 3954), a formula with no fitted constant, on the binding and kinetic energies of Hartree–Fock orbitals from PySCF 2.15.1. Those are in def2-TZVP. The level with the largest share (93%) of the orbital that ωB97X-D3(BJ)'s ion lacks is moved to ωB97M-V's vertical ionisation energy, as is any that lies above that, and the others keep Hartree–Fock's energies, which are often too deep. The rates depend strongly on those levels, so they're rougher than the peak. It's the total over all the ions that a collision gives, but leaves out excitation followed by autoionisation. Orbitals of like energies are listed together. Atoms beyond Ne have that basis uncontracted, and SBKJC core potentials, after Huo and Kim (Chem. Phys. Lett. 319, 576). Ionisation from those cores is left out.", "on_G₀W₀'s_levels": "The same sum, on ωB97X-D3(BJ)'s orbitals in that basis, with their binding energies from PySCF's G₀W₀ (density-fitted, by analytic continuation), and with no level moved. Each estimates a band of the photoelectron spectrum, without spin–orbit coupling, though beyond about 20 eV a real band often breaks up into satellites. Levels that DFT puts deeper than 40 eV only keep DFT's energies, and are marked so. A level's make-up is Löwdin's, in the free atoms' orbitals.", "dipole_and_polarisability": "ωB97M-V without its VV10 term, in PySCF, with all electrons in x2c-TZVPPall and diffuse functions. The polarisability is the electronic part alone, from the dipole in small static fields."}, "checks_against_measurements": ["On 13 measured peak cross sections of main-group molecules (etchants, CO2 and halides of Si, Ga, Ge and Sn), BEB on Hartree–Fock's levels is off by a mean of 1.54 Å² (20.6%), and it misses the limits that were set beforehand (20% in values, 50% in their differences, and 85% of those with the right sign). Its mean signed error is -9.8%, and its largest is 3.71 Å². Its differences between related molecules are 38% off, and 10 of the 11 that are clearly not zero have the right sign. On those 13, BEB on G₀W₀'s levels is off by 22.7%, and misses the limits too. On 7 more (alcohols, oxides of nitrogen and C2H2), which are too few to judge, the two are off by 12.5% and 20.6%, or 16.1% and 19.5% with a rough value for SiMe4.", "The rates, and the cross sections away from the peak, aren't checked.", "On 240 measured photoelectron bands up to 20 eV, of 50 small closed-shell molecules with no metal (matched in order), G₀W₀ is off by a mean of 0.24 eV (1.6%) and at most 1.0 eV, which passes the limit of 3% that was set beforehand. On 58 measured first bands of closed shells, many with heavy atoms, G₀W₀ is off by a mean of 0.15 eV (1.3%) and at most 0.5 eV, which passes the limit of 3% that was set beforehand. Radicals' aren't checked.", "On 16 measured polarisabilities (of hydrides, halides, three metallocenes and OsO4), ωB97M-V is off by a mean of 0.31 Å³ (3.6%), which passes the limit of 6% that was set beforehand, as do its trends. It had no case like this one, so this counts as unchecked."], "vertical_ionisation_energy_eV": {"ωB97M-V": 10.53, "PBE0-D3(BJ)": 10.3, "r²SCAN-D4": 10.05, "B2GP-PLYP-D3(BJ)": 10.53}, "Hartree–Fock_orbitals_[binding_eV,kinetic_eV,electrons]": [[11.8, 37.0, 2, "moved to the ionisation energy"], [14.4, 29.4, 4], [15.7, 84.2, 6], [16.0, 35.2, 2], [16.3, 75.2, 6], [16.4, 66.3, 4], [16.7, 44.1, 4], [16.9, 59.6, 2], [17.4, 43.4, 4], [17.5, 58.3, 4], [18.1, 36.7, 2], [19.7, 53.9, 2], [21.6, 25.8, 2], [27.1, 33.7, 4], [29.7, 24.2, 2], [40.9, 105.2, 6], [41.5, 100.9, 2], [306.8, 435.9, 6], [714.0, 1013.4, 8]], "BEB_cross_section_Å²": {"12 eV": 0.159, "15 eV": 0.546, "20 eV": 3.1, "30 eV": 8.69, "50 eV": 14.3, "70 eV": 16.2, "100 eV": 16.7, "200 eV": 14.3, "500 eV": 8.92, "1000 eV": 5.54}, "its_peak": {"eV": 94, "Å²": 16.7}, "BEB_rate_coefficient_for_Maxwellian_electrons_m³_per_s": {"kT = 2 eV": {"value": 1.1e-16, "with_the_methods'_highest_and_lowest_ionisation_energies": [1.1e-16, 1.4e-16]}, "kT = 3 eV": {"value": 1.3e-15, "with_the_methods'_highest_and_lowest_ionisation_energies": [1.3e-15, 1.4e-15]}, "kT = 5 eV": {"value": 1.2e-14, "with_the_methods'_highest_and_lowest_ionisation_energies": [1.2e-14, 1.2e-14]}, "kT = 10 eV": {"value": 8.2e-14, "with_the_methods'_highest_and_lowest_ionisation_energies": [8.2e-14, 8.4e-14]}}, "on_G₀W₀'s_levels": {"G₀W₀_levels_[binding_eV,kinetic_eV,electrons,make-up]": [[11.0, 45.9, 2, "39% P 3p, 30% F 2p"], [13.6, 44.2, 4, "45% C 2p, 27% F 2p"], [13.6, 86.1, 6, "99% F 2p"], [13.9, 81.0, 6, "94% F 2p"], [14.1, 69.3, 4, "76% F 2p"], [15.0, 64.4, 2, "71% F 2p"], [15.1, 28.7, 2, "59% C 2p, 38% H 1s"], [15.3, 70.9, 4, "83% F 2p"], [15.7, 29.7, 4, "56% C 2p, 32% H 1s"], [16.3, 25.1, 4, "57% C 2p, 28% H 1s"], [16.7, 32.4, 2, "44% C 2p, 23% H 1s"], [17.7, 47.0, 2, "46% F 2p"], [19.6, 25.2, 2, "29% C 2p, 23% P 3s"], [24.0, 34.5, 4, "52% C 2s, 34% H 1s"], [25.9, 23.8, 2, "39% C 2s, 26% P 3s"], [34.8, 106.2, 6, "92% F 2s"], [35.4, 99.9, 2, "88% F 2s"], [280.8, 435.5, 6, "99% C 1s", "DFT's"], [672.3, 1012.9, 8, "100% F 1s", "DFT's"]], "BEB_cross_section_Å²": {"12 eV": 0.0866, "15 eV": 0.798, "20 eV": 4.64, "30 eV": 11.2, "50 eV": 17.3, "70 eV": 19.3, "100 eV": 19.5, "200 eV": 16.5, "500 eV": 10.2, "1000 eV": 6.28}, "its_peak": {"eV": 88, "Å²": 19.6}, "BEB_rate_coefficient_for_Maxwellian_electrons_m³_per_s": {"kT = 2 eV": 1.4e-16, "kT = 3 eV": 1.7e-15, "kT = 5 eV": 1.6e-14, "kT = 10 eV": 1.1e-13}, "agreement": "Its first level, at 10.97 eV, is 4% above ωB97M-V's vertical ionisation energy. Its peak is 17% above that on Hartree–Fock's levels, and its rate at kT = 3 eV is 38% above theirs."}, "in_ωB97M-V": {"dipole_moment_D": 9.2, "mean_polarisability_Å³": 14.6}, "atoms_in_ωB97X-D3(BJ)_Å": "Sn 0.000 0.000 0.000; F 1.091 -1.528 0.472; F -0.201 0.645 1.774; F -1.890 -0.265 -0.326; F 0.857 1.592 -0.692; C 2.005 -0.964 -2.840; P 0.267 -0.859 -2.368; C -0.553 0.222 -3.557; C -0.445 -2.506 -2.553; H 2.115 -1.339 -3.869; H 2.453 0.037 -2.758; H 2.519 -1.637 -2.139; H -1.621 0.281 -3.302; H -0.116 1.228 -3.477; H -0.435 -0.156 -4.584; H -1.512 -2.459 -2.292; H 0.058 -3.188 -1.852; H -0.328 -2.876 -3.583", "run_times": ["ωB97X-D3(BJ) relaxations of a neutral species, with its vibrations, and its single points in four functionals and with spin–orbit coupling, and its ions at that structure, its Hartree–Fock orbitals and its dipole in small fields, in PySCF (18 atoms): 1,356 s on 8 vCPUs (Intel Xeon).", "ωB97X-D3(BJ) single points of a neutral and its cation, with the neutral's Hartree–Fock orbitals and G0W0 levels, in PySCF (18 atoms): 221 s on 8 vCPUs (Intel Xeon)."]}